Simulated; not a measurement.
{"material": "amorphous SiO₂/largely crystalline HfO₂ with an oxide layer of 75% P and 25% Ba", "family": "dipole layers between amorphous silica and largely crystalline hafnia", "design": {"dopant": "P", "codopant": "Ba", "share": 25}, "added_cations_1e14_per_cm2": {"Ba": 1.81, "P": 5.44}, "method": "Learned potentials made this structure. NEP89 quenched the two films, and PET-MAD relaxed them, and then, with every mass set to 25 u, melted the middle of the stack at 5000 K, held it at 3200 K for 4.5 ps, cooled it to 1400 K in 9 ps and then to 100 K, and relaxed it. r²SCAN at 500 eV (PAW, Γ point, dipole correction) then relaxed it for up to 12 steps, towards 0.12 eV/Å. Atoms tagged 0 stayed where the potentials put them, and those tagged 2 moved as one body. The undoped stacks' and crystalline oxides' values were calculated beforehand in the DFT code, with the same PAW files. A threshold shift is the vacuum step of a blank, which is the same stack with a layer of HfO₂, less this stack's. In trials with P alone, no chain of bonds joined the silica to the hafnia in 3 of 16 cells. The shift of such a cell is that of two separate faces with the oxide between them, and not of a bonded gate stack.", "check_against_measurements": "This method missed its check: for six elements, differences between mean shifts were 0.32 V off, where 0.25 was allowed and predicting no change gives 0.44. That supports a large change's direction, and not its size. The other quantities are unchecked. No measured shift was compared for Ba. No measured shift was compared for P.", "limits": "There is no silicon channel, gate metal or fixed charge, and the layer was put at the interface by hand. The potentials have no explicit long-range electrostatics. PET-MAD's energies favour large dipoles more than r²SCAN's do, so it probably exaggerates differences between layers. The slab's free faces can set its gap. The melt's height is fixed by an assumed volume for each oxide, which the added thickness mostly repeats.", "note": "This is one small glass. Its step scatters from glass to glass by 0.6 to 1.2 V, depending on the layer, so only the mean of many is a prediction. A state's shares are as the DFT code divides it among the atoms, and another division would give other shares.", "zero_of_the_shifts": "The blank only adds HfO₂ to HfO₂, which should shift nothing, yet its vacuum step lies 0.26 ± 0.05 V from that of the stack with no layer, for an unknown cause. So the zero of these shifts is unsure by about that much, and those from the blank were mostly more negative than the measured ones.", "threshold_shift_of_all_cells_V": {"mean": -0.817, "standard_error": 0.097, "cells": 127, "mean_from_the_stack_with_no_layer": -0.553}, "r2SCAN": {"vacuum_step_hafnia_less_silica_eV": 0.036, "slab_gap_eV": 3.43, "highest_filled_state_shares": {"O": 0.95, "Si": 0.0, "Hf": 0.05, "P": 0.0, "Ba": 0.0}, "lowest_empty_state_shares": {"O": 0.53, "Si": 0.09, "Hf": 0.34, "P": 0.01, "Ba": 0.03}, "threshold_shift_V": -2.422, "largest_force_left_eV_per_angstrom": 0.63, "dopants": {"Ba": {"effective_coordination_number": 4.9, "oxygen_bond_angstrom": 2.721, "share_of_its_oxygens_on_Si": 0.5, "share_of_its_oxygens_on_Hf": 0.33}, "P": {"effective_coordination_number": 3.93, "oxygen_bond_angstrom": 1.539, "share_of_its_oxygens_on_Si": 0.09, "share_of_its_oxygens_on_Hf": 0.78}}, "Si_O_Si_bridges": 45, "oxygens_on_one_Si": 6, "O_O_bonds": 0}, "structure_from_the_learned_potentials": {"cell_angstrom": [10.5, 10.5, 30.0], "elements": "O Si Si Si O O O Si O O O Si Si O Si O Si Si Si O Si O O Si O O O Si Si O O O O O Si O O Si O O Si O O O O Si O O Si O O O O Si O Si O O O Si Si O O Si O O O O O O O O Hf O O Hf O O O O Hf O O Hf Hf O Hf O O O Hf O Hf O O O O O Hf O Hf O O O Hf O O Hf O O Hf Hf O O Hf O O O O Hf Hf O O O O Hf O Hf O O Hf O O O Hf O O O Hf O Hf O O Hf P O O O P O O O O P O O O P P O O Ba O O O P O Ba O", "tags": "1110001111100100011011100101100111000101100000110010101100000111001000012121221112122112221111122121211122121111212222112211112222121122222211211111111111111111111111111", "positions_angstrom": [[1.633, 5.417, 14.582], [4.088, 4.796, 11.225], [6.677, 6.988, 9.039], [1.159, 3.825, 5.9], [6.919, 7.622, 5.916], [6.469, 1.469, 6.137], [10.22, 4.198, 9.887], [9.788, 4.221, 11.445], [10.176, 0.429, 12.883], [7.816, 0.433, 11.086], [5.464, 9.16, 15.001], [8.874, 3.632, 6.226], [10.361, 4.846, 8.401], [3.304, 4.574, 16.688], [3.841, 4.795, 5.704], [1.033, 4.197, 7.487], [7.846, 0.888, 6.815], [6.972, 1.102, 9.856], [3.912, 10.223, 10.082], [4.77, 3.497, 5.305], [7.002, 4.31, 10.601], [10.236, 0.508, 10.353], [4.211, 9.073, 11.19], [8.081, 8.376, 6.8], [1.217, 0.791, 8.137], [9.588, 2.763, 12.143], [1.856, 8.238, 7.318], [5.284, 7.542, 14.579], [0.844, 10.371, 9.404], [8.982, 2.022, 6.519], [10.392, 9.069, 8.77], [5.672, 4.419, 11.598], [6.198, 7.668, 10.408], [8.236, 4.714, 11.618], [2.26, 1.358, 7.034], [3.602, 4.779, 7.303], [3.718, 9.927, 8.527], [9.306, 10.335, 11.511], [2.317, 4.683, 5.112], [7.087, 2.759, 10.096], [1.638, 4.454, 13.3], [7.567, 8.204, 8.359], [1.594, 2.268, 5.885], [10.159, 4.002, 5.274], [4.715, 6.122, 5.382], [6.066, 3.047, 6.188], [4.012, 6.412, 11.103], [5.338, 0.673, 10.03], [0.318, 7.854, 7.793], [0.245, 6.421, 8.567], [2.254, 10.433, 10.354], [8.157, 9.908, 6.258], [1.218, 2.851, 13.589], [4.162, 3.597, 8.246], [0.382, 5.022, 12.336], [4.985, 7.678, 11.465], [7.372, 3.883, 5.664], [3.384, 2.216, 7.846], [7.768, 0.681, 8.4], [3.17, 9.232, 7.151], [5.41, 7.195, 6.392], [3.917, 4.023, 9.793], [7.136, 5.468, 9.476], [10.379, 1.972, 13.307], [5.585, 6.609, 7.907], [2.811, 0.039, 6.258], [2.981, 4.367, 12.332], [9.612, 7.793, 6.672], [8.996, 4.578, 7.548], [4.389, 8.449, 6.46], [5.712, 3.369, 7.76], [5.572, 7.533, 12.962], [4.248, 10.494, 24.46], [4.315, 2.334, 17.128], [5.72, 10.495, 23.075], [2.823, 3.267, 20.72], [2.956, 8.752, 24.832], [8.24, 6.993, 22.88], [7.479, 8.619, 21.137], [6.554, 3.507, 19.452], [8.0, 0.037, 20.808], [8.244, 3.494, 22.882], [10.423, 2.956, 16.641], [4.248, 3.494, 24.462], [6.832, 5.247, 23.366], [1.304, 0.889, 18.429], [5.49, 1.858, 18.667], [5.715, 6.996, 23.072], [0.149, 1.744, 24.883], [0.149, 8.746, 24.885], [6.716, 6.059, 17.286], [2.023, 6.394, 18.523], [8.514, 3.201, 20.736], [4.167, 1.937, 19.95], [1.867, 5.38, 21.091], [2.995, 10.495, 22.874], [5.396, 8.743, 24.888], [1.504, 9.056, 21.286], [9.5, 3.494, 24.463], [1.541, 8.978, 18.909], [1.582, 5.249, 23.361], [1.632, 3.549, 19.244], [9.203, 9.784, 19.282], [8.12, 6.621, 18.625], [1.585, 1.746, 23.359], [0.464, 6.998, 23.07], [9.48, 4.96, 20.865], [6.835, 1.744, 23.368], [4.301, 7.178, 17.263], [6.779, 0.356, 19.138], [7.828, 9.804, 17.782], [8.622, 6.892, 20.591], [5.72, 3.496, 23.076], [5.812, 4.245, 16.737], [1.584, 8.747, 23.358], [0.469, 10.496, 23.069], [0.147, 5.246, 24.885], [5.394, 5.246, 24.888], [0.001, 7.147, 20.158], [0.592, 5.173, 19.414], [9.498, 6.995, 24.462], [8.246, 10.488, 22.882], [1.536, 8.244, 16.152], [0.087, 5.292, 17.304], [4.142, 8.094, 19.63], [0.77, 0.175, 20.14], [2.993, 3.497, 22.878], [9.503, 10.492, 24.462], [8.206, 5.247, 24.836], [8.209, 1.747, 24.837], [1.972, 9.891, 17.294], [2.953, 5.251, 24.832], [7.898, 9.288, 15.698], [7.069, 1.796, 21.293], [6.834, 8.745, 23.366], [2.988, 7.004, 22.876], [0.468, 3.497, 23.07], [2.956, 1.748, 24.831], [4.245, 6.997, 24.461], [5.397, 1.744, 24.888], [2.193, 7.481, 20.257], [1.692, 1.653, 21.234], [8.206, 8.744, 24.838], [2.497, 6.432, 16.287], [10.02, 1.522, 16.121], [9.45, 1.987, 14.712], [6.938, 5.275, 21.087], [8.326, 4.56, 16.466], [4.426, 3.643, 16.286], [6.458, 6.746, 15.398], [6.349, 0.371, 16.652], [4.552, 4.488, 20.775], [6.207, 8.392, 18.04], [6.632, 10.164, 15.288], [4.513, 3.33, 14.815], [9.271, 3.72, 18.692], [6.848, 0.627, 14.175], [9.569, 4.17, 17.254], [4.637, 8.342, 18.205], [3.996, 9.664, 17.676], [0.676, 0.586, 15.862], [10.102, 8.162, 14.072], [8.944, 0.974, 17.014], [3.801, 7.014, 14.819], [9.314, 8.805, 11.884], [5.838, 4.792, 20.095], [5.619, 5.767, 18.973], [6.896, 3.261, 14.122], [9.548, 1.473, 20.638]]}, "structure_after_r2SCAN": {"cell_angstrom": [10.5, 10.5, 30.0], "elements": "O Si Si Si O O O Si O O O Si Si O Si O Si Si Si O Si O O Si O O O Si Si O O O O O Si O O Si O O Si O O O O Si O O Si O O O O Si O Si O O O Si Si O O Si O O O O O O O O Hf O O Hf O O O O Hf O O Hf Hf O Hf O O O Hf O Hf O O O O O Hf O Hf O O O Hf O O Hf O O Hf Hf O O Hf O O O O Hf Hf O O O O Hf O Hf O O Hf O O O Hf O O O Hf O Hf O O Hf P O O O P O O O O P O O O P P O O Ba O O O P O Ba O", "tags": "1110001111100100011011100101100111000101100000110010101100000111001000012121221112122112221111122121211122121111212222112211112222121122222211211111111111111111111111111", "positions_angstrom": [[1.601, 5.305, 14.49], [4.062, 4.814, 11.186], [6.679, 6.994, 9.029], [1.159, 3.825, 5.9], [6.919, 7.622, 5.916], [6.469, 1.469, 6.137], [10.201, 4.169, 9.856], [9.747, 4.167, 11.405], [10.197, 0.337, 12.712], [7.775, 0.432, 11.049], [5.408, 9.045, 14.896], [8.874, 3.632, 6.226], [10.361, 4.846, 8.401], [3.488, 4.542, 16.419], [3.841, 4.795, 5.704], [1.033, 4.197, 7.487], [7.846, 0.888, 6.815], [6.935, 1.105, 9.833], [3.885, 10.227, 10.084], [4.77, 3.497, 5.305], [6.971, 4.317, 10.574], [10.171, 0.565, 10.24], [4.172, 9.077, 11.188], [8.081, 8.376, 6.8], [1.217, 0.791, 8.137], [9.553, 2.685, 12.038], [1.856, 8.238, 7.318], [5.268, 7.432, 14.46], [0.822, 10.378, 9.389], [8.982, 2.022, 6.519], [10.392, 9.069, 8.77], [5.643, 4.453, 11.55], [6.154, 7.711, 10.346], [8.207, 4.668, 11.595], [2.26, 1.358, 7.034], [3.602, 4.779, 7.303], [3.718, 9.927, 8.527], [9.27, 10.295, 11.371], [2.317, 4.683, 5.112], [7.036, 2.76, 10.082], [1.611, 4.367, 13.209], [7.567, 8.204, 8.359], [1.594, 2.268, 5.885], [10.159, 4.002, 5.274], [4.715, 6.122, 5.382], [6.066, 3.047, 6.188], [3.979, 6.424, 11.025], [5.3, 0.689, 10.026], [0.318, 7.854, 7.793], [0.245, 6.421, 8.567], [2.222, 10.433, 10.346], [8.157, 9.908, 6.258], [1.215, 2.751, 13.432], [4.162, 3.597, 8.246], [0.332, 4.956, 12.293], [4.958, 7.678, 11.411], [7.372, 3.883, 5.664], [3.384, 2.216, 7.846], [7.768, 0.681, 8.4], [3.17, 9.232, 7.151], [5.41, 7.195, 6.392], [3.903, 4.014, 9.772], [7.145, 5.483, 9.466], [10.38, 1.873, 13.159], [5.585, 6.609, 7.907], [2.811, 0.039, 6.258], [2.928, 4.353, 12.222], [9.612, 7.793, 6.672], [8.996, 4.578, 7.548], [4.389, 8.449, 6.46], [5.712, 3.369, 7.76], [5.608, 7.483, 12.858], [4.292, 10.24, 24.088], [4.317, 2.219, 16.753], [5.764, 10.241, 22.703], [2.855, 2.991, 20.35], [2.999, 8.498, 24.46], [8.284, 6.74, 22.508], [7.556, 8.384, 20.77], [6.416, 3.062, 18.883], [8.077, -0.176, 20.471], [8.287, 3.24, 22.51], [10.579, 2.725, 16.405], [4.292, 3.241, 24.09], [6.876, 4.994, 22.994], [1.256, 0.631, 18.025], [5.284, 1.27, 18.2], [5.759, 6.742, 22.7], [0.193, 1.49, 24.511], [0.192, 8.492, 24.513], [6.951, 5.694, 16.897], [2.104, 6.187, 18.254], [8.518, 2.982, 20.375], [4.109, 1.602, 19.604], [1.921, 5.147, 20.756], [3.038, 10.242, 22.502], [5.44, 8.49, 24.516], [1.521, 8.791, 20.939], [9.544, 3.24, 24.091], [1.805, 8.794, 18.61], [1.625, 4.995, 22.989], [1.614, 3.304, 18.909], [9.31, 9.504, 18.974], [8.244, 6.443, 18.236], [1.629, 1.493, 22.987], [0.508, 6.744, 22.698], [9.524, 4.743, 20.522], [6.879, 1.491, 22.996], [4.059, 7.516, 17.009], [6.92, 0.158, 18.805], [7.936, 9.574, 17.502], [8.706, 6.684, 20.24], [5.764, 3.242, 22.703], [5.938, 4.02, 16.127], [1.628, 8.493, 22.986], [0.513, 10.243, 22.697], [0.19, 4.992, 24.513], [5.437, 4.992, 24.516], [0.07, 6.946, 19.812], [0.64, 4.962, 19.136], [9.542, 6.742, 24.09], [8.29, 10.235, 22.51], [1.498, 8.149, 15.891], [0.162, 5.088, 17.015], [4.292, 7.95, 19.475], [0.816, -0.074, 19.796], [3.036, 3.243, 22.506], [9.546, 10.239, 24.089], [8.25, 4.994, 24.464], [8.253, 1.493, 24.465], [2.152, 9.72, 17.005], [2.996, 4.997, 24.46], [7.908, 9.1, 15.401], [7.127, 1.574, 20.938], [6.877, 8.492, 22.993], [3.032, 6.751, 22.504], [0.511, 3.244, 22.698], [3.0, 1.494, 24.459], [4.289, 6.743, 24.088], [5.44, 1.491, 24.516], [2.323, 7.244, 19.998], [1.705, 1.387, 20.865], [8.25, 8.491, 24.466], [2.491, 6.327, 16.136], [10.138, 1.302, 15.881], [9.446, 1.828, 14.542], [6.972, 4.796, 20.552], [8.482, 4.301, 16.055], [4.466, 3.511, 15.893], [6.464, 6.659, 15.251], [6.471, 0.295, 16.348], [4.534, 4.231, 20.227], [6.257, 8.272, 17.816], [6.652, 9.989, 15.029], [4.372, 3.158, 14.431], [9.237, 3.519, 18.331], [6.838, 0.348, 13.83], [9.683, 3.94, 16.932], [4.736, 8.358, 18.071], [4.261, 9.876, 17.758], [0.786, 0.409, 15.48], [10.168, 8.219, 13.895], [9.1, 0.705, 16.777], [3.807, 6.842, 14.622], [9.328, 8.75, 11.627], [5.848, 4.371, 19.535], [5.711, 5.434, 18.442], [6.85, 2.927, 13.825], [9.595, 1.255, 20.264]]}, "run_times": ["melt and quench of 2 cells with the learned potential PET-MAD, 64 runs (169 atoms): 2,009 to 7,471 s each on 4 vCPUs (AMD EPYC, Intel Xeon).", "r²SCAN relaxation, 128 runs (169 atoms): 152 to 1,384 s each on 16 vCPUs (AMD EPYC, Intel Xeon).", "HSE06 single point, 4 runs (169 atoms): 619 to 763 s each on 16 vCPUs (AMD EPYC)."]}